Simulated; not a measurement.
{"stack_from_the_bottom_up": "Mo(110) | about 12 F atoms per nm² | Mo(110)", "subject": "The electrical resistance and the adhesion of a join that holds foreign atoms, such as an etch, a precursor or the air leaves, as at the floor of a via in a chip's wiring.", "series": ["Conductors on both sides of about 12 F atoms per nm² (what changes is the conductor)", "F between two crystals of Mo(110) (what changes is its amount)", "About 12 foreign atoms per nm² between two crystals of Mo(110) (what changes is their element)"], "method": {"structure": "Plane-wave PAW r²SCAN in our DFT code, at 0 K, with a smooth cutoff centred on 570 eV and no spin–orbit coupling. The slab has 83 atoms and 56 Å², with vacuum beyond it and a dipole correction. Its crystals share one plane lattice, at which each bulk was relaxed along the normal. Each lead's outer planes keep that bulk's spacing, and the upper ones move as one block. The rest was relaxed with 14 k-points in the plane and 0.2 eV of Gaussian smearing, without spin.", "search": "The learned potentials PET-MAD-XS and PET-MAD proposed forms, in 1,665 relaxations and short anneals. Those varied each crystal's translation and twin, the foreign atoms' places, and the number of each lead's atoms at its face (by whole formula units), which come from or go to its bulk. The first, independent searches ended 0.01, 0.02, 0.19 and 0.20 J/m² over PET-MAD's lowest, and others went on from their forms, so a lower one may well exist. r²SCAN relaxed 12 forms, and the lowest that kept both leads' crystals whole is given, whose start PET-MAD had put 0.01 J/m² over its own. The faces, their orientation and the repeat were chosen, and the foreign atoms were kept at the join and from forming a gas's molecules, so their loss wasn't tried.", "resistance": "Landauer transmission at zero bias between two semi-infinite perfect crystals, from plane-wave PAW DFT in our DFT code, in r²SCAN, PBEsol and LAK (the meta-GGA of Lebeda, Aschebrock and Kümmel), all on one structure. The junction's potential comes from a slab of 163 atoms, with about 15 Å or more of each crystal, k-points that span 38 Å or more, a Gaussian smearing of 0.1 eV and no search for lower electronic states. Each crystal's potential comes from a bulk run of its own. The plane waves fade out smoothly around 570 eV in r²SCAN, 510 eV in PBEsol and 570 eV in LAK. The conductance per area, G, is averaged over the electrons' energies at 300 K, with the atoms at rest, and is summed over 100 inequivalent k-points in r²SCAN, on a fixed mesh of 14×14. With G₁ and G₂ the perfect crystals' ballistic conductances, the specific resistance is 1/G − (1/G₁ + 1/G₂)/2, a formula that takes the arriving electrons' directions to be randomised. 1 fΩ m² is 10⁻¹⁵ Ω m².", "adhesion": "The work of separation is the least that was found for a cut at the join, with the foreign atoms free to take any place on either face, so a fast crack may need more. The leads' atoms only relax after each such move, though that can rebuild a face. None comes from or goes to the bulk on parting, so the faces keep any vacancies of the join. The potentials relaxed 822 partings, and r²SCAN their best 4. Those came from two independent searches, whose works agreed within 0.01 J/m². They tried other places for the foreign atoms only in cuts that ran among them or within about a plane of the nearest, though then from any depth, and only relaxed the other cuts. Each half keeps the stack's plane lattice, and was shaken and relaxed by r²SCAN, with no other search for reconstructions. The energies are single points with 32 k-points and 0.15 eV of smearing, extrapolated to none, each with a search for lower electronic states, which tries other magnetic orders in r²SCAN only. PBEsol and RPBE use r²SCAN's structures, scaled evenly to their own mean volume of the two leads."}, "checks_and_errors": {"resistance": "This method missed its lab check. On sharp joins of 27 pairs of elemental metals, the main method differed from the resistances measured in cold, mostly sputtered multilayers by a factor of 1.8 on average, with 16 too high, and several off by over threefold. A magnet counted by a quarter of the sum of its two spins' resistances. Without the 4 pairs that mix most in those samples the mean factor was 1.6. Where two pairs' measurements differ by over 75%, it ordered them rightly 83% of the time. Through a layer of h-BN it was many orders of magnitude under the one measurement, whose transferred sheet may not have been in clean contact. We found no usable measurement for a conducting liner, a residue or a compound's join. As a second code, SIESTA with TBtrans repeated 88 of our smaller junctions in PBEsol, on the same structures and by the same formula. Of those, 53 had a liner or residue, and 81 were drawn at random. It gave no result on 2 more. It hadn't finished 2 more. Our DFT code's whole resistance differed from SIESTA's by a median 1.9%, and by at most 17%.", "adhesion": "Works of adhesion missed our lab check, on 12 similar pairs, nearly all with Cu. Clean cells at 0 K differed from the measurements, most of which were made hot, by 99% of their size on average (10 too high).", "our_tests_of_these_stacks": "In 12 stacks, longer leads with refined k-points moved the resistance by under 4%, but by 9% through graphene. In eight, denser k-points moved the work by under 1%. The structure is far less sure. Nearly tied forms have differed twofold in resistance. In ten such joins a repeat of 1.6 to 2 times the area, with nearly the same amount, changed the resistance by a median 11% and by up to 33%. It changed the work by a median 11% and by up to 43%, except that the weakest join's doubled. Those changes include any misses of the searches. In 12 drawn at random, a search of twice the effort from another seed ended over 0.01 J/m² lower twice and higher twice, by up to 0.09 J/m² (about 4% of a typical work). ", "limits": "A join with foreign atoms is in the lowest form that was found with the conductors' faces free to rearrange, and not as a process would leave it. Leads of one conductor are aligned or twinned, so their clean join has no ordinary grain boundary and little or no resistance, whereas two conductors' has its own. The repeat is too small for wide islands. Semilocal functionals can make an oxide or a halide conduct too well."}, "layers_in_r²SCAN": {"lower Mo": {"crystal": "bcc", "surface_cells": 8, "principal_strains_in_the_plane_percent": [0.0, 0.0], "strain_along_the_normal_percent": 0.0}, "F": {"atoms": {"F": 7}, "atoms_per_nm2": 12.5, "range_of_their_heights_A": 3.92}, "upper Mo": {"crystal": "bcc", "surface_cells": 8, "principal_strains_in_the_plane_percent": [0.0, 0.0], "strain_along_the_normal_percent": 0.0, "least_angle_between_its_closest_rows_and_those_of_the_crystal_below_deg": 0}, "the_conductor's_atoms_at_the_join_beyond_two_perfect_faces": -4}, "resistance": {"by_method": {"r²SCAN": {"specific_resistance_fOhm_m2": 1.35, "conductance_per_fOhm_m2": 0.4525, "perfect_crystal's_ballistic_conductance_per_fOhm_m2": 1.16, "percent_of_channels_reflected": 60.9, "change_in_the_resistance_on_every_other_k_point_percent": 1.5}, "PBEsol": {"specific_resistance_fOhm_m2": 1.28, "conductance_per_fOhm_m2": 0.4724, "perfect_crystal's_ballistic_conductance_per_fOhm_m2": 1.19, "percent_of_channels_reflected": 60.4, "change_in_the_resistance_on_every_other_k_point_percent": 0.7}, "LAK": {"specific_resistance_fOhm_m2": 1.42, "conductance_per_fOhm_m2": 0.4318, "perfect_crystal's_ballistic_conductance_per_fOhm_m2": 1.12, "percent_of_channels_reflected": 61.3, "change_in_the_resistance_on_every_other_k_point_percent": 0.9}}, "range_across_methods_as_percent_of_their_mean": 10.5, "what_it_adds_to_a_via_of_10_by_10_nm_in_r²SCAN_ohm": 13.5}, "adhesion": {"the weakest cut": {"work_of_separation_J_m2": {"r²SCAN": 0.9, "PBEsol": 0.9, "RPBE": 0.03}, "F_atoms_on_each_half": {"lower": 3, "upper": 4}, "outer_layers_of_each_relaxed_half_ending_at_its_face": {"lower": "8 Mo / 6 Mo / 3 F", "upper": "8 Mo / 6 Mo / 4 F"}, "work_functions_of_the_parted_faces_in_r²SCAN_eV": {"lower half": 4.78, "upper half": 5.19}}}, "other_low_forms": [{"r²SCAN_energy_over_the_given_form_J_m2": 0.005, "the_conductor's_atoms_at_the_join_beyond_two_perfect_faces": -3, "r²SCAN_specific_resistance_fOhm_m2": 1.62}, {"r²SCAN_energy_over_the_given_form_J_m2": 0.012, "the_conductor's_atoms_at_the_join_beyond_two_perfect_faces": -3, "r²SCAN_specific_resistance_fOhm_m2": 1.55}], "with_copper_for_comparison": {"Cu(111) | about 12 F atoms per nm² | Cu(111)": {"specific_resistance_fOhm_m2": {"r²SCAN": 7.28, "PBEsol": 5.75, "LAK": 8.0}, "work_of_separation_J_m2": {"r²SCAN": 0.87, "PBEsol": 0.69, "RPBE": 0.22}}}, "bonds_and_charges_in_r²SCAN": {"F": {"its_atoms": {"F": {"atoms": 7, "mean_bader_charge_e": -0.74}}, "their_neighbours": {"F-F": {"shortest_A": 2.41}, "F-Mo": {"shortest_A": 2.06, "within_2.42_A": {"for_each_atom": 3.1, "mean_A": 2.21}}}, "the_leads'_atoms_within_its_range_of_heights": {"Mo": {"atoms": 12, "mean_bader_charge_e": 0.29}}, "the_leads'_atoms_that_it_touches_beyond_that_range": {"Mo": {"atoms": 4, "mean_bader_charge_e": 0.16}}}, "the leads' deeper relaxed planes": {"lower Mo": {"Mo": {"atoms": 14, "mean_bader_charge_e": 0.05}}, "upper Mo": {"Mo": {"atoms": 14, "mean_bader_charge_e": 0.05}}}, "net_bader_charge_e_per_nm2": {"F": -9.3}}, "notes": ["From the bottom up, the repeat's layers of atoms around the F are 8 Mo / 8 Mo / 1 F / 6 Mo / 5 F / 6 Mo / 1 F / 8 Mo / 8 Mo, with 2.2, 1.5, 0.7, 1.3, 1.3, 0.7, 1.5 and 2.2 Å between their mean heights. The plane there that the fewest bonds between the leads' atoms cross has 24% as many as in the lower crystal, counting a bond as fading from 2.81 to 3.14 Å.", "A small or negative work, as in RPBE, is unsure, since these methods have no long-range dispersion and only r²SCAN relaxed the gap."], "structure": {"about": "The relaxed slab. Its first 16 atoms and its next 16 are perfect crystal, which the lower and the upper lead continue.", "cell_A": [[7.7178, 0.0, 0.0], [2.5726, 7.2764, 0.0], [0.0, 0.0, 36.0]], "atoms_A": [["Mo", 5.145, 3.638, 8.728], ["Mo", 5.145, 6.367, 8.728], ["Mo", 2.573, 1.819, 8.728], ["Mo", 2.573, 4.548, 8.728], ["Mo", 0.0, 0.0, 8.728], ["Mo", 7.718, 2.729, 8.728], ["Mo", 7.718, 5.457, 8.728], ["Mo", 5.145, 0.91, 8.728], ["Mo", 6.432, 4.548, 6.5], ["Mo", 3.859, 0.0, 6.5], ["Mo", 3.859, 2.729, 6.5], ["Mo", 3.859, 5.457, 6.5], ["Mo", 1.286, 0.91, 6.5], ["Mo", 1.286, 3.638, 6.5], ["Mo", 9.004, 6.367, 6.5], ["Mo", 6.432, 1.819, 6.5], ["Mo", 4.151, 5.096, 24.61], ["Mo", 4.151, 2.367, 24.61], ["Mo", 6.724, 6.915, 24.61], ["Mo", 6.724, 4.186, 24.61], ["Mo", 6.724, 1.458, 24.61], ["Mo", 9.296, 6.006, 24.61], ["Mo", 1.579, 3.277, 24.61], ["Mo", 1.579, 0.548, 24.61], ["Mo", 5.438, 6.006, 26.838], ["Mo", 5.438, 3.277, 26.838], ["Mo", 5.438, 0.548, 26.838], ["Mo", 8.01, 5.096, 26.838], ["Mo", 8.01, 2.367, 26.838], ["Mo", 2.865, 6.915, 26.838], ["Mo", 2.865, 4.186, 26.838], ["Mo", 2.865, 1.458, 26.838], ["Mo", 1.113, 1.021, 15.296], ["Mo", 8.96, 3.608, 15.375], ["Mo", 9.001, 6.389, 15.321], ["Mo", 6.608, 4.512, 15.452], ["Mo", 6.492, 1.742, 15.394], ["Mo", 2.578, 1.744, 13.173], ["Mo", 2.557, 4.578, 13.105], ["Mo", 2.572, 7.235, 13.157], ["Mo", 7.684, 2.746, 13.165], ["Mo", 7.726, 5.424, 13.18], ["Mo", 5.152, 0.897, 13.175], ["Mo", 5.165, 3.612, 13.232], ["Mo", 5.193, 6.38, 13.215], ["Mo", 3.866, 2.719, 10.957], ["Mo", 3.87, 5.445, 10.962], ["Mo", 1.292, 0.918, 10.972], ["Mo", 1.3, 3.646, 10.965], ["Mo", 8.992, 6.376, 10.931], ["Mo", 6.432, 1.82, 10.939], ["Mo", 6.428, 4.541, 10.961], ["Mo", 6.431, 7.256, 10.967], ["Mo", 7.833, 2.405, 17.885], ["Mo", 2.647, 6.963, 17.931], ["Mo", 7.948, 5.175, 17.943], ["Mo", 5.609, 5.896, 18.041], ["Mo", 5.481, 3.309, 17.962], ["Mo", 5.439, 0.528, 18.016], ["Mo", 1.558, 3.305, 20.106], ["Mo", 1.529, 0.537, 20.123], ["Mo", 4.145, 5.173, 20.165], ["Mo", 4.166, 2.339, 20.233], ["Mo", 6.723, 6.959, 20.181], ["Mo", 6.757, 4.17, 20.172], ["Mo", 6.715, 1.493, 20.158], ["Mo", 9.289, 6.02, 20.163], ["Mo", 2.857, 4.198, 22.381], ["Mo", 2.853, 1.471, 22.375], ["Mo", 5.431, 5.998, 22.365], ["Mo", 5.423, 3.27, 22.373], ["Mo", 5.449, 0.54, 22.406], ["Mo", 8.009, 5.096, 22.399], ["Mo", 8.013, 2.375, 22.377], ["Mo", 2.865, 6.937, 22.371], ["F", 4.691, 4.604, 16.519], ["F", 3.238, 3.403, 18.629], ["F", 3.485, 3.514, 14.709], ["F", 2.032, 2.313, 16.819], ["F", 4.648, 7.097, 16.669], ["F", 2.334, 5.07, 16.682], ["Mo", 6.649, 7.231, 15.406], ["F", 4.389, 1.847, 16.656]]}, "run_times": ["r²SCAN relaxation of a bulk crystal, in our DFT code (1 atoms): 5 s on 8 vCPUs (AMD EPYC).", "r²SCAN relaxation of the bulk crystals on their common plane lattice, in our DFT code (1 atoms): 8 s on 16 vCPUs (AMD EPYC).", "search for the stack's forms with the learned potentials PET-MAD-XS and PET-MAD, 7 runs (84 to 87 atoms): 629 to 1,910 s each on 16 vCPUs (AMD EPYC, Intel Xeon).", "r²SCAN relaxation of the stack, in our DFT code, 12 runs (83 to 87 atoms): 427 to 2,899 s each on 16 vCPUs (AMD EPYC, Intel Xeon).", "r²SCAN single point of a strained bulk crystal, in our DFT code (1 atoms): 11 s on 16 vCPUs (AMD EPYC).", "r²SCAN single point, in our DFT code, in which at least one calculation stopped for want of memory, 3 runs: 397 to 1,592 s each on 16 vCPUs (AMD EPYC, Intel Xeon).", "r²SCAN single point, in our DFT code, 3 runs (83 to 84 atoms): 553 to 806 s each on 32 vCPUs (AMD EPYC, Intel Xeon).", "search for the weakest cut with the learned potentials PET-MAD-XS and PET-MAD, 2 runs (83 atoms): 193 to 204 s each on 16 vCPUs (Intel Xeon).", "r²SCAN relaxation of one of the parted halves, in our DFT code, 8 runs (41 to 42 atoms): 87 to 296 s each on 16 vCPUs (AMD EPYC, Intel Xeon, Intel Xeon 6975P-C, Intel Xeon Platinum 8488C).", "r²SCAN single point, in our DFT code, 2 runs (41 to 42 atoms): 686 to 1,081 s each on 16 vCPUs (Intel Xeon 6975P-C).", "PBEsol relaxation of a bulk crystal, in our DFT code (1 atoms): 7 s on 8 vCPUs (AMD EPYC).", "PBEsol single point, in our DFT code, 3 runs (41 to 83 atoms): 587 to 3,032 s each on 16 vCPUs (Intel Xeon, Intel Xeon Platinum 8259CL).", "RPBE relaxation of a bulk crystal, in our DFT code (1 atoms): 7 s on 8 vCPUs (AMD EPYC).", "RPBE single point, in our DFT code, 2 runs (41 to 42 atoms): 429 to 447 s each on 16 vCPUs (Intel Xeon 6975P-C).", "RPBE single point, in our DFT code, in which at least one calculation stopped for want of memory: 525 s on 16 vCPUs (Intel Xeon Platinum 8488C).", "RPBE single point, in our DFT code (83 atoms): 27 s on one H100.", "r²SCAN transmission in our DFT code, 3 runs (163 to 164 atoms): 904 to 3,006 s each on 32 vCPUs (AMD EPYC, Intel Xeon).", "PBEsol transmission in our DFT code (163 atoms): 1,059 s on 32 vCPUs (AMD EPYC).", "LAK transmission in our DFT code (163 atoms): 927 s on 32 vCPUs (AMD EPYC)."]}